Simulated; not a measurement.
{"formula": "SrWO4", "space_group": "P2_1/c", "property": "elastic stiffness", "method": {"name": "r²SCAN, from the stresses under strains of about 1% with the atoms relaxed, at 0 K", "program": "dft", "known_error": "In our tests of r²SCAN on semiconductors and insulators without moments, the bulk modulus was typically 6% from the measured one (167 crystals), and the shear modulus 4%, mostly too high (57)."}, "notes": ["The constants are the independent ones, in Voigt's notation, with x along a and y in the plane of a and b.", "The first three moduli are a polycrystal's, as Hill's means of Reuss's and Voigt's bounds, and they give the sound speeds and the Debye temperature. The hydrostatic bulk modulus is a single crystal's, in the limit of zero pressure. The minimum conductivity is Cahill's estimate of what vibrations alone would carry in the same solid fully disordered, at high temperature, and isn't the crystal's.", "An elastically stable crystal can still have unstable vibrations.", "The values leave out spin–orbit coupling.", "The remaining notes are on the crystal's structure and ground state.", "In a wide-gap oxide of Ti, V, Nb, Ta, Mo or W, the gap in r²SCAN is typically 0 to 15% below the measured edge of absorption, by our tests."], "structure": {"cell": {"a": 7.137, "b": 7.536, "c": 8.735, "beta": 126.71}, "sites": [["Sr", "4e", 0.1723, 0.1514, 0.2725], ["W", "4e", 0.3159, 0.6653, 0.1966], ["O", "4e", 0.1262, 0.6482, 0.6107], ["O", "4e", 0.1839, 0.0032, 0.7477], ["O", "4e", 0.3368, 0.6044, 0.0112], ["O", "4e", 0.3909, 0.2189, 0.1117]], "relaxed_in": "r²SCAN", "starting_structure": "a guess, made by putting other elements into another crystal's structure, and relaxing or resizing it with learned potentials"}, "values": {"bulk_modulus_GPa": 54.4, "shear_modulus_GPa": 23.3, "young_modulus_GPa": 61.1, "poisson_ratio": 0.31, "elastically_stable": true, "elastic_constants_GPa": {"C11": 103, "C12": 18.6, "C13": 26.6, "C22": 112, "C23": 39.2, "C33": 109, "C44": 23.0, "C55": 12.0, "C66": 17.6, "C15": 4.2, "C25": -2.0, "C35": 0.9, "C46": -6.5}, "density_g_per_cm3": 5.92, "hydrostatic_bulk_modulus_GPa": 54.1, "bulk_modulus_bounds_GPa": [54.1, 54.8], "shear_modulus_bounds_GPa": [20.1, 26.5], "universal_anisotropy_index": 1.6, "bulk_over_shear_modulus": 2.34, "young_moduli_along_x_y_z_GPa": [94.1, 96.5, 91.3], "linear_compressibilities_along_x_y_z_per_TPa": [7.38, 5.81, 5.29], "longitudinal_sound_speed_km_per_s": 3.8, "transverse_sound_speed_km_per_s": 1.98, "mean_sound_speed_km_per_s": 2.22, "debye_temperature_K": 264, "minimum_lattice_thermal_conductivity_W_per_m_K": 0.69}, "measured": ["Measured on SrWO4 (I41/a): bulk modulus 64 GPa.", "Measured on SrWO4 (scheelite, I41/a): bulk modulus 63 GPa (powder, ADXRD in diamond-anvil cell).", "Measured on SrWO4 (scheelite, I41/a): density 6.35 g/cm³ (calculated from X-ray cell).", "Measured on SrWO4 (scheelite, I41/a): density 6.354 g/cm³."], "ground_state": {"method": "r²SCAN", "program": "dft", "energy_above_hull_meV_per_atom": 65, "magnetic_order": "none"}, "notes_on_the_results": {"notes": ["The remaining notes are on the crystal's structure and ground state.", "The crystal lies 65 meV per atom above another structure of this formula, one from the Materials Project in space group I4_1/a."]}, "run_times": {"this_property": ["r²SCAN relaxation in a fixed cell for the elastic constants, 9 runs (24 atoms, 48 k-points): from 11 s (5 steps) to 51 s (6 steps) on 16 vCPUs, summing to 4.1 min."]}}